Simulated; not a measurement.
{"formula": "Y3Zn4Ga4", "space_group": "Immm", "property": "Bader charges", "method": {"name": "r²SCAN, with Bader's analysis of the density", "program": "our DFT code", "known_error": "In our tests on over 100 crystals, our DFT code's and VASP's mean charges of an element differed by 0.01 e in the median, and by about 0.3 e at most, in perchlorates, where our DFT code's match a calculation with all the electrons."}, "notes": ["Sites are numbered by element in the order of the structure's list, and are given only where an element's atoms differ by 0.05 e or more.", "A Bader charge is not an oxidation state: in a salt it's usually smaller, and in an alloy it also counts how the atoms share the space.", "Our own script averages the atoms' charges, and gives any maximum of the density on a bond between two like atoms of a non-metal or metalloid to those atoms.", "Electrons between the atoms, as in an electride, count as an atom's unless the density has a maximum there."], "values": {"mean_charges_e": {"Y": 1.66, "Zn": -0.44, "Ga": -0.8}, "charges_of_unlike_sites_e": {"Zn1": -0.2, "Zn2": -0.68, "Ga1": -0.87, "Ga2": -0.74}, "mean_basin_volumes_Å3": {"Y": 16.7, "Zn": 18.7, "Ga": 21.9}}, "structure": {"cell": {"a": 3.96, "b": 4.217, "c": 25.457}, "sites": [["Y", "2a", 0, 0, 0], ["Y", "4j", 0.5, 0, 0.3521], ["Zn", "4i", 0, 0, 0.252], ["Zn", "4j", 0.5, 0, 0.0955], ["Ga", "4i", 0, 0, 0.4511], ["Ga", "4j", 0.5, 0, 0.1905]], "relaxed_in": "r²SCAN", "starting_structure": "a calculated one from the Alexandria database"}, "ground_state": {"method": "r²SCAN", "program": "our DFT code", "energy_above_hull_meV_per_atom": 35, "magnetic_order": "none"}, "notes_on_the_results": {"notes": ["The remaining notes are on the crystal's structure and ground state.", "The crystal lies 35 meV per atom above another structure of this formula, one built by analogy with a form of Dy₃Zn₄Ga₄, in space group Immm too but with its atoms arranged differently."]}, "run_times": {"this_property": ["Our DFT code, r²SCAN single point with Bader charges (11 atoms, 560 k-points): 15 s on 16 vCPUs (AMD EPYC)."]}}